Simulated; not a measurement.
{"material": "Ca₂N on c-BN(110)", "family": "contacts to nitride semiconductors", "design": {"semiconductor": "c-BN", "face": "(110)", "contact": "Ca2N"}, "name": "Ca₂N on c-BN(110)", "semiconductor": "c-BN", "semiconductor_face": "(110)", "contact": "Ca2N", "contact_structure": "relaxed from COD 2200084", "contact_space_group": "R-3m", "spin": "none, so any magnetic order is left out", "terminating_element": null, "segregated_element": null, "method": "Periodic cells of alternating semiconductor and contact, each with two interfaces and its own orientation of the contact, which takes the strain. The learned potential PET-MAD chose each cell's endings and arrangement. Our DFT code then relaxed all but the semiconductor's middle in r²SCAN (PAW, 480 eV). A barrier joins r²SCAN's Fermi level to the bulk's HSE06 band edges through the electrostatic potential in that middle, with spin–orbit coupling in the valence edge. It and the interface energy are means of the cell's two interfaces. The interface energy is against the bulk semiconductor and the strained contact, whose strain energy is the learned potential's, at the chemical potentials given, which are in the middle of any range that is left free, and against the pure element for any added atoms. That with no reservoir has each cell at the potentials that favour it least, of those that the two crystals allow. A relaxation has settled once its forces are under 0.12 eV/Å and the next step promises under 0.03 eV, or once they are under 0.35 eV/Å and two steps have gained under 0.03 eV.", "check_against_measurements": {"summary": "This method failed its comparison with measurements on such contacts. Against published electron barriers of 13 contacts on GaN and AlN, it was 1.16 eV off (root mean square), though studies of n-type and p-type layers differ by more than that among themselves. Within one study, the difference between two contacts was 1.00 eV off, which is worse than the 0.42 eV of predicting none. AlGaN₂, BN, most compounds and interface energies are unchecked. That comparison came before the search was made to favour stoichiometric faces, and a rerun of most of its cases was still worse than predicting none. The calculated gaps of GaN and AlN are 3.15 and 5.61 eV, against a measured 3.43 (Liu et al., MRS Proceedings) and 6.02 (Physical Review B 82, 075208, 2010). So these values are this method's, and aren't known to be a real contact's.", "properties": {}}, "notes": ["with one cell, the barrier is that of the arrangement found, and another search could give a different one", "every interface is clean and at 0 K; the search lets the outer 3 to 4 Å of each crystal mix, which for a reactive metal can take up most or all of the contact, as that may be only 11 Å thick", "the search is short and can miss the lowest arrangement, and the barriers have no image lowering or band bending", "the k-mesh is shifted to leave out the zone's centre, so states at a band's very edge aren't sampled; a negative barrier means that the Fermi level lies in the band, and its size is rough", "VASP supplied the band edges' small steps from the k-mesh to the true extrema, and the spin–orbit shift"], "electron_barrier_eV": 2.06, "hole_barrier_eV": 3.72, "hse06_band_gap_eV": 5.78, "interface_energy_J_per_m2": 2.5, "interface_energy_with_no_reservoir_J_per_m2": 2.5, "values_are": "means over the cells", "cells_without_a_result": 0, "barrier_standard_error_eV": 0.27, "barrier_standard_error_is": "from the 0.27 eV by which such a contact's cells usually scatter", "chemical_potentials_against_the_elements_eV": {"B": -1.32, "N": -1.32, "Ca": -0.69}, "cells": [{"contact_face": "(01-12)", "contact_strains_percent": [6.9, 6.8], "area_angstrom2": 55.4, "formula": "B83Ca20N93", "electron_barrier_eV": 2.06, "hole_barrier_eV": 3.72, "interface_energy_J_per_m2": 2.5, "rough_electron_barriers_at_the_semiconductors_upper_and_lower_faces_from_the_field_in_its_middle_eV": [1.79, 2.33], "k_mesh": [4, 4, 1], "largest_force_eV_per_angstrom": 0.327, "relaxation_settled": true, "thickest_mixed_layer_angstrom": 0.0, "contact_atoms": 29, "contact_atoms_over_3.6_angstrom_from_the_semiconductors": 18, "structure_from_the_learned_potential": {"lattice_angstrom": [[0.0, 7.227, 0.0], [-7.665, 0.0, 0.0], [-3.012, -0.929, 31.835]], "species": ["Ca", "Ca", "Ca", "Ca", "N", "N", "Ca", "Ca", "Ca", "Ca", "N", "N", "N", "N", "N", "N", "B", "B", "B", "B", "B", "B", "B", "N", "N", "N", "N", "B", "N", "B", "B", "B", "N", "B", "N", "N", "N", "N", "N", "N", "B", "B", "B", "B", "B", "N", "N", "N", "N", "N", "N", "B", "B", "B", "B", "B", "B", "N", "N", "N", "N", "N", "N", "B", "B", "B", "B", "B", "B", "N", "N", "N", "N", "N", "N", "B", "B", "B", "B", "B", "B", "N", "N", "N", "N", "N", "N", "B", "B", "B", "B", "B", "B", "N", "N", "N", "N", "N", "N", "B", "B", "B", "B", "B", "B", "N", "N", "N", "N", "N", "N", "B", "B", "B", "B", "B", "B", "B", "B", "B", "B", "B", "N", "N", "N", "N", "N", "B", "N", "B", "B", "N", "N", "N", "N", "B", "N", "B", "B", "B", "N", "B", "B", "B", "B", "B", "N", "N", "N", "N", "N", "N", "B", "B", "N", "N", "B", "B", "B", "N", "B", "B", "N", "N", "N", "B", "B", "B", "B", "B", "N", "N", "N", "N", "N", "N", "B", "N", "Ca", "Ca", "Ca", "Ca", "N", "N", "Ca", "Ca", "Ca", "Ca", "N", "N", "Ca", "Ca", "Ca", "Ca", "N", "N"], "cartesian_positions_angstrom": [[-2.755, 5.848, -11.711], [-4.684, 3.187, -11.588], [-0.806, 3.164, -11.581], [-6.589, 5.779, -11.515], [-0.935, 5.168, -10.247], [-4.588, 5.178, -10.194], [-4.552, 0.03, -9.136], [-0.943, 7.196, -9.089], [-2.716, 4.265, -8.939], [-6.41, 4.673, -8.125], [-2.56, 6.225, -7.126], [-0.113, 6.376, -7.12], [-5.002, 6.369, -7.102], [-5.113, 2.628, -7.094], [-7.656, 2.631, -7.085], [-2.554, 2.646, -7.071], [-1.252, 5.632, -6.799], [-1.263, 1.988, -6.79], [-6.386, 1.964, -6.79], [-3.843, 1.985, -6.784], [-3.863, 5.638, -6.788], [-7.641, 7.172, -5.827], [-5.131, 7.171, -5.817], [-6.386, 0.872, -5.797], [-1.28, 0.887, -5.779], [-3.831, 0.888, -5.773], [-1.265, 4.497, -5.779], [-2.558, 0.017, -5.756], [-3.848, 4.498, -5.77], [-2.555, 3.637, -5.736], [-7.631, 3.631, -5.705], [-5.147, 3.634, -5.704], [-6.388, 4.419, -5.705], [-6.388, 5.38, -4.5], [-5.117, 6.316, -4.492], [-7.662, 6.315, -4.498], [-2.555, 6.328, -4.487], [-2.553, 2.723, -4.474], [-0.013, 2.69, -4.463], [-5.095, 2.691, -4.465], [-6.386, 1.797, -4.443], [-3.844, 5.428, -4.432], [-1.267, 5.423, -4.44], [-1.277, 1.806, -4.432], [-3.829, 1.807, -4.432], [-1.278, 4.517, -3.194], [-1.278, 0.903, -3.194], [-6.387, 4.517, -3.194], [-6.387, 0.903, -3.194], [-3.832, 4.517, -3.194], [-3.832, 0.903, -3.194], [0.0, 0.0, -3.194], [0.0, 3.613, -3.194], [-5.11, 0.0, -3.194], [-5.11, 3.613, -3.194], [-2.555, 0.0, -3.194], [-2.555, 3.613, -3.194], [0.0, 6.323, -1.916], [0.0, 2.71, -1.916], [-5.11, 6.323, -1.916], [-5.11, 2.71, -1.916], [-2.555, 6.323, -1.916], [-2.555, 2.71, -1.916], [-6.387, 1.807, -1.916], [-6.387, 5.42, -1.916], [-3.832, 1.807, -1.916], [-3.832, 5.42, -1.916], [-1.278, 1.807, -1.916], [-1.278, 5.42, -1.916], [-6.387, 0.903, -0.639], [-6.387, 4.517, -0.639], [-3.832, 0.903, -0.639], [-3.832, 4.517, -0.639], [-1.278, 0.903, -0.639], [-1.278, 4.517, -0.639], [-5.11, 3.613, -0.639], [-5.11, 7.227, -0.639], [-2.555, 3.613, -0.639], [-2.555, 7.227, -0.639], [0.0, 3.613, -0.639], [0.0, 7.227, -0.639], [-5.11, 2.71, 0.639], [-5.11, 6.323, 0.639], [-2.555, 2.71, 0.639], [-2.555, 6.323, 0.639], [-7.665, 2.71, 0.639], [-7.665, 6.323, 0.639], [-3.832, 5.42, 0.639], [-3.832, 1.807, 0.639], [-1.278, 5.42, 0.639], [-1.278, 1.807, 0.639], [-6.387, 5.42, 0.639], [-6.387, 1.807, 0.639], [-3.832, 4.517, 1.916], [-3.832, 0.903, 1.916], [-1.278, 4.517, 1.916], [-1.278, 0.903, 1.916], [-6.387, 4.517, 1.916], [-6.387, 0.903, 1.916], [-2.555, 0.0, 1.916], [-2.555, 3.613, 1.916], [0.0, 0.0, 1.916], [0.0, 3.613, 1.916], [-5.11, 0.0, 1.916], [-5.11, 3.613, 1.916], [-2.555, 6.323, 3.194], [-2.555, 2.71, 3.194], [0.0, 6.323, 3.194], [0.0, 2.71, 3.194], [-5.11, 6.323, 3.194], [-5.11, 2.71, 3.194], [-1.278, 1.807, 3.194], [-1.278, 5.42, 3.194], [-6.387, 1.807, 3.194], [-6.387, 5.42, 3.194], [-3.832, 1.807, 3.194], [-3.832, 5.42, 3.194], [-5.108, -0.002, 4.455], [-7.664, 3.61, 4.456], [-2.552, 0.0, 4.454], [-2.555, 3.612, 4.454], [-5.117, 3.614, 4.454], [-3.833, 0.899, 4.461], [-3.836, 4.512, 4.467], [-6.392, 4.519, 4.474], [-1.277, 4.511, 4.47], [-1.278, 0.902, 4.471], [-7.665, -0.0, 4.458], [-6.385, 0.898, 4.467], [-3.835, 5.418, 5.727], [-3.829, 1.798, 5.716], [-5.108, 2.693, 5.737], [-2.554, 6.311, 5.743], [-5.115, 6.315, 5.748], [0.002, 2.693, 5.746], [-1.271, 5.419, 5.726], [-2.555, 2.697, 5.737], [-6.395, 5.42, 5.733], [-1.276, 1.795, 5.733], [-6.387, 1.79, 5.732], [-7.667, 6.316, 5.747], [-5.113, 3.615, 6.971], [-2.557, 3.613, 6.976], [-2.549, 0.001, 6.977], [-5.112, 0.004, 6.983], [0.0, 3.607, 6.988], [-3.83, 0.898, 7.011], [-1.273, 0.887, 7.019], [-1.28, 4.508, 7.014], [-3.835, 4.516, 7.022], [-6.389, 4.507, 7.016], [-6.387, 0.89, 7.024], [-7.66, -0.027, 7.037], [-3.831, 1.804, 8.264], [-5.103, 2.666, 8.291], [-2.563, 2.669, 8.297], [-1.27, 1.776, 8.309], [-6.4, 5.415, 8.296], [-1.261, 5.416, 8.295], [-0.0, 2.672, 8.317], [-6.396, 1.777, 8.312], [-3.831, 5.42, 8.306], [-5.112, 6.289, 8.346], [-7.663, 6.274, 8.348], [-2.55, 6.29, 8.347], [-5.104, 3.743, 9.309], [-2.539, 0.204, 9.326], [-5.126, 0.202, 9.325], [-2.549, 3.751, 9.302], [-7.658, 3.76, 9.328], [-1.302, 0.89, 9.576], [-6.364, 0.886, 9.574], [-3.832, 0.846, 9.589], [-6.362, 4.392, 9.604], [-1.291, 4.39, 9.605], [-3.825, 4.407, 9.622], [-7.666, 7.189, 9.723], [-0.004, 6.522, 11.031], [-1.852, 5.708, 11.766], [-5.826, 5.709, 11.775], [-0.011, 1.371, 11.793], [-3.848, 1.52, 11.924], [-2.046, 0.633, 13.224], [-5.653, 0.636, 13.238], [-0.013, 7.06, 14.524], [-3.843, 7.036, 14.609], [-1.946, 2.481, 14.687], [-5.749, 2.484, 14.697], [-3.836, 1.725, 16.109], [-0.025, 1.707, 16.036], [-1.927, 0.966, 17.466], [-5.762, 0.982, 17.466], [-3.838, 3.665, 17.443], [-0.027, 3.664, 17.412], [-5.781, 2.947, 18.805], [-1.921, 2.934, 18.87]]}, "structure_relaxed_in_r2scan": {"lattice_angstrom": [[0.0, 7.227, 0.0], [-7.665, 0.0, 0.0], [-2.984, -1.003, 31.942]], "species": ["Ca", "Ca", "Ca", "Ca", "N", "N", "Ca", "Ca", "Ca", "Ca", "N", "N", "N", "N", "N", "N", "B", "B", "B", "B", "B", "B", "B", "N", "N", "N", "N", "B", "N", "B", "B", "B", "N", "B", "N", "N", "N", "N", "N", "N", "B", "B", "B", "B", "B", "N", "N", "N", "N", "N", "N", "B", "B", "B", "B", "B", "B", "N", "N", "N", "N", "N", "N", "B", "B", "B", "B", "B", "B", "N", "N", "N", "N", "N", "N", "B", "B", "B", "B", "B", "B", "N", "N", "N", "N", "N", "N", "B", "B", "B", "B", "B", "B", "N", "N", "N", "N", "N", "N", "B", "B", "B", "B", "B", "B", "N", "N", "N", "N", "N", "N", "B", "B", "B", "B", "B", "B", "B", "B", "B", "B", "B", "N", "N", "N", "N", "N", "B", "N", "B", "B", "N", "N", "N", "N", "B", "N", "B", "B", "B", "N", "B", "B", "B", "B", "B", "N", "N", "N", "N", "N", "N", "B", "B", "N", "N", "B", "B", "B", "N", "B", "B", "N", "N", "N", "B", "B", "B", "B", "B", "N", "N", "N", "N", "N", "N", "B", "N", "Ca", "Ca", "Ca", "Ca", "N", "N", "Ca", "Ca", "Ca", "Ca", "N", "N", "Ca", "Ca", "Ca", "Ca", "N", "N"], "cartesian_positions_angstrom": [[-2.768, 5.772, -11.768], [-4.723, 3.078, -11.607], [-0.814, 3.06, -11.604], [-6.612, 5.697, -11.56], [-0.959, 5.089, -10.244], [-4.609, 5.093, -10.186], [-4.557, -0.031, -9.239], [-0.958, 7.124, -9.173], [-2.743, 4.057, -9.077], [-6.405, 4.694, -8.161], [-2.554, 6.246, -7.114], [-0.128, 6.395, -7.111], [-4.989, 6.401, -7.101], [-5.112, 2.658, -7.061], [-7.66, 2.666, -7.05], [-2.554, 2.702, -7.012], [-1.26, 5.65, -6.801], [-1.27, 2.026, -6.762], [-6.389, 1.966, -6.806], [-3.836, 2.01, -6.773], [-3.853, 5.665, -6.802], [-7.65, 7.191, -5.852], [-5.126, 7.196, -5.846], [-6.389, 0.88, -5.789], [-1.287, 0.921, -5.766], [-3.818, 0.918, -5.762], [-1.268, 4.533, -5.751], [-2.553, 0.043, -5.772], [-3.839, 4.532, -5.758], [-2.552, 3.672, -5.743], [-7.629, 3.659, -5.731], [-5.144, 3.661, -5.731], [-6.387, 4.45, -5.7], [-6.385, 5.406, -4.519], [-5.114, 6.333, -4.486], [-7.658, 6.33, -4.486], [-2.558, 6.332, -4.478], [-2.555, 2.728, -4.459], [-0.012, 2.698, -4.457], [-5.098, 2.697, -4.459], [-6.388, 1.804, -4.456], [-3.852, 5.442, -4.454], [-1.26, 5.445, -4.452], [-1.278, 1.819, -4.44], [-3.831, 1.819, -4.442], [-1.278, 4.517, -3.194], [-1.278, 0.903, -3.194], [-6.387, 4.517, -3.194], [-6.387, 0.903, -3.194], [-3.832, 4.517, -3.194], [-3.832, 0.903, -3.194], [0.0, 0.0, -3.194], [0.0, 3.613, -3.194], [-5.11, 0.0, -3.194], [-5.11, 3.613, -3.194], [-2.555, 0.0, -3.194], [-2.555, 3.613, -3.194], [0.0, 6.323, -1.916], [0.0, 2.71, -1.916], [-5.11, 6.323, -1.916], [-5.11, 2.71, -1.916], [-2.555, 6.323, -1.916], [-2.555, 2.71, -1.916], [-6.387, 1.807, -1.916], [-6.387, 5.42, -1.916], [-3.832, 1.807, -1.916], [-3.832, 5.42, -1.916], [-1.278, 1.807, -1.916], [-1.278, 5.42, -1.916], [-6.387, 0.903, -0.639], [-6.387, 4.517, -0.639], [-3.832, 0.903, -0.639], [-3.832, 4.517, -0.639], [-1.278, 0.903, -0.639], [-1.278, 4.517, -0.639], [-5.11, 3.613, -0.639], [-5.11, 7.227, -0.639], [-2.555, 3.613, -0.639], [-2.555, 7.227, -0.639], [0.0, 3.613, -0.639], [0.0, 7.227, -0.639], [-5.11, 2.71, 0.639], [-5.11, 6.323, 0.639], [-2.555, 2.71, 0.639], [-2.555, 6.323, 0.639], [-7.665, 2.71, 0.639], [-7.665, 6.323, 0.639], [-3.832, 5.42, 0.639], [-3.832, 1.807, 0.639], [-1.278, 5.42, 0.639], [-1.278, 1.807, 0.639], [-6.387, 5.42, 0.639], [-6.387, 1.807, 0.639], [-3.832, 4.517, 1.916], [-3.832, 0.903, 1.916], [-1.278, 4.517, 1.916], [-1.278, 0.903, 1.916], [-6.387, 4.517, 1.916], [-6.387, 0.903, 1.916], [-2.555, 0.0, 1.916], [-2.555, 3.613, 1.916], [0.0, 0.0, 1.916], [0.0, 3.613, 1.916], [-5.11, 0.0, 1.916], [-5.11, 3.613, 1.916], [-2.555, 6.323, 3.194], [-2.555, 2.71, 3.194], [0.0, 6.323, 3.194], [0.0, 2.71, 3.194], [-5.11, 6.323, 3.194], [-5.11, 2.71, 3.194], [-1.278, 1.807, 3.194], [-1.278, 5.42, 3.194], [-6.387, 1.807, 3.194], [-6.387, 5.42, 3.194], [-3.832, 1.807, 3.194], [-3.832, 5.42, 3.194], [-5.109, 0.002, 4.465], [-7.666, 3.613, 4.466], [-2.553, -0.001, 4.466], [-2.554, 3.614, 4.465], [-5.111, 3.613, 4.466], [-3.83, 0.901, 4.467], [-3.833, 4.516, 4.469], [-6.388, 4.515, 4.469], [-1.278, 4.516, 4.469], [-1.281, 0.905, 4.472], [-7.666, 0.003, 4.47], [-6.384, 0.904, 4.472], [-3.832, 5.419, 5.746], [-3.834, 1.804, 5.738], [-5.111, 2.705, 5.745], [-2.552, 6.318, 5.746], [-5.109, 6.321, 5.745], [0.0, 2.703, 5.745], [-1.27, 5.416, 5.749], [-2.555, 2.703, 5.742], [-6.391, 5.418, 5.747], [-1.273, 1.794, 5.757], [-6.392, 1.794, 5.756], [-7.664, 6.32, 5.746], [-5.112, 3.624, 6.994], [-2.551, 3.622, 6.991], [-2.55, 0.002, 7.003], [-5.114, 0.006, 7.002], [0.003, 3.614, 7.001], [-3.831, 0.902, 7.019], [-1.28, 0.892, 7.03], [-1.278, 4.514, 7.024], [-3.83, 4.526, 7.023], [-6.384, 4.517, 7.021], [-6.386, 0.894, 7.03], [-7.665, -0.016, 7.051], [-3.831, 1.82, 8.309], [-5.096, 2.693, 8.301], [-2.567, 2.696, 8.301], [-1.273, 1.798, 8.346], [-6.41, 5.441, 8.343], [-1.257, 5.439, 8.345], [-0.001, 2.692, 8.32], [-6.392, 1.8, 8.347], [-3.836, 5.449, 8.337], [-5.119, 6.32, 8.34], [-7.666, 6.3, 8.329], [-2.549, 6.315, 8.341], [-5.106, 3.771, 9.324], [-2.534, 0.227, 9.344], [-5.131, 0.229, 9.344], [-2.561, 3.772, 9.325], [-7.664, 3.772, 9.353], [-1.305, 0.914, 9.581], [-6.361, 0.914, 9.582], [-3.832, 0.867, 9.601], [-6.369, 4.426, 9.579], [-1.295, 4.42, 9.581], [-3.833, 4.461, 9.588], [-7.666, 7.208, 9.753], [-0.004, 6.525, 11.019], [-1.756, 5.587, 11.927], [-5.924, 5.579, 11.931], [-0.01, 1.3, 11.96], [-3.852, 1.387, 12.077], [-2.028, 0.446, 13.299], [-5.662, 0.441, 13.314], [-0.006, 6.884, 14.705], [-3.842, 6.842, 14.717], [-1.939, 2.336, 14.756], [-5.746, 2.343, 14.76], [-3.835, 1.57, 16.169], [-0.015, 1.556, 16.127], [-1.928, 0.814, 17.561], [-5.754, 0.834, 17.557], [-3.828, 3.519, 17.511], [-0.023, 3.518, 17.49], [-5.768, 2.797, 18.913], [-1.918, 2.796, 18.936]]}}], "run_times": ["structure search with the learned potential PET-MAD (196 atoms): 1,432 s on 16 vCPUs (AMD EPYC).", "r²SCAN relaxation in our DFT code (196 atoms): 600 s on 16 vCPUs (Intel Xeon).", "r²SCAN single point in our DFT code (196 atoms): 377 s on 16 vCPUs (AMD EPYC)."]}